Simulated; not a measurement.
{"formula": "TiVMnN", "space_group": "I4mm", "property": "electric field gradients and quadrupole couplings", "method": {"name": "r²SCAN", "program": "dft", "known_error": "In our tests on 74 crystals, none a known magnet or with a U, 83 quadrupole couplings lay typically 10% from the measured ones, but small ones can be far off, and in four salts with nearly degenerate d orbitals Fe's Mössbauer splittings were mostly 1.6 to 3 times too large."}, "notes": ["The gradients are for atoms at rest. Vzz is the tensor's principal value of largest size. A coupling is the size of eQVzz/h, for the isotope's tabulated quadrupole moment Q (Stone, IAEA, INDC(NDS)-0833, 2021).", "The gradients are those of the magnetic state, whose order, uneven filling of the orbitals or slight distortion can give a site a gradient or an asymmetry that the structure's symmetry forbids. Where it makes a site's atoms differ, the largest is given. An NQR line leaves out the hyperfine field of that order, which would split it.", "The remaining notes are on the crystal's structure and ground state.", "r²SCAN can give a metal moments that are too large, or that the real one lacks, and can choose the wrong order."], "caution": "Some of these results are doubtful; see the notes after them.", "values": {"sites": {"Ti": {"Vzz_1e21_V_per_m2": 1.71, "asymmetry": 0.0, "isotope": "49Ti", "quadrupole_coupling_size_MHz": 10.2, "highest_NQR_line_MHz": 2.19}, "V": {"Vzz_1e21_V_per_m2": -1.06, "asymmetry": 0.0, "Vzz_axis": "along c (towards a neighbouring N)", "isotope": "51V", "quadrupole_coupling_size_MHz": 1.33, "highest_NQR_line_MHz": 0.284}, "Mn": {"Vzz_1e21_V_per_m2": -1.71, "asymmetry": 0.0, "isotope": "55Mn", "quadrupole_coupling_size_MHz": 13.7, "highest_NQR_line_MHz": 4.1}, "N": {"Vzz_1e21_V_per_m2": -0.16, "asymmetry": 0.0, "isotope": "14N", "quadrupole_coupling_size_MHz": 0.081, "highest_NQR_line_MHz": 0.061}}}, "structure": {"cell": {"a": 3.027, "c": 10.148}, "sites": [["Ti", "2a", 0, 0, 0], ["V", "2a", 0, 0, 0.3106], ["Mn", "2a", 0, 0, 0.6936], ["N", "2a", 0, 0, 0.5065]], "relaxed_in": "r²SCAN", "starting_structure": "a calculated one from the Alexandria database"}, "ground_state": {"method": "r²SCAN", "program": "dft", "energy_above_hull_meV_per_atom": 97, "magnetic_order": "ferrimagnetic"}, "notes_on_the_results": {"notes": ["By Löwdin's projections, V's d orbitals hold 3.92 electrons, and dxy + dx²−y² − (dxz + dyz)/2 − dz² is +0.15, with z along the axis of Vzz. These counts move charge from anions to cations, so they compare only between sites with like neighbours, and to about 0.03 electron. A positive imbalance makes Vzz more positive, but uneven p orbitals, which aren't counted, often outweigh it.", "At Ti, Mn and N, a coarser mesh of k-points may change the gradient by up to a quarter, or by 0.04 × 10²¹ V/m² where it is small."]}, "run_times": {"this_property": ["r²SCAN single point with electric field gradients, 2 runs (4 atoms, spin-polarised): 58 s (9,000 k-points) and 3.2 min (21,952 k-points) on 16 vCPUs (Intel Xeon).", "r²SCAN single point (4 atoms, 4,608 k-points, spin-polarised): 4.6 min on 4 vCPUs (Intel Xeon).", "Together these used 85 vCPU-minutes."]}}